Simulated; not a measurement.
{"formula": "K2Cu3PdF12", "space_group": "C2", "property": "relaxed structure and formation energy", "method": {"name": "r²SCAN", "program": "dft", "known_error": "On oxides and halides in our tests, it missed measured formation enthalpies by 0.07 eV per atom and volumes by 1% on average. Its competing phases and elements may have used any of our builds. Put on one zero, their energies agreed within 0.13 meV per atom in nine of ten, but about one magnetic run in fifty ended in another state."}, "notes": ["A learned potential took the relaxation's first steps, and DFT finished it. No distortion of lower symmetry was looked for, except any that an order of spins or orbitals brings, so the crystal may be unstable against one.", "The hull is built from a list of measured and predicted phases of these elements, in the same method. Most of those were relaxed by a learned potential and then loosely by DFT, which in a few left the potential's cell as it was.", "In our tests the cohesive energies of 22 transition metals missed by 0.4 eV per atom on average, and a compound carries its elements' errors in proportion.", "A label such as Cu1 counts that element's sites, in the structure's order.", "The formation energy is relative to bcc K, fcc Cu, fcc Pd (ferromagnetic in r²SCAN, unlike the real metal; the moments lower that metal by about 10 meV per Pd atom) and F₂ molecules.", "Our list of phases has no other structure of this formula, so none was compared.", "Its gap is called direct or indirect in the zone of the magnetic cell, which is twice as large as the crystal's primitive cell and folds its bands.", "r²SCAN can choose the wrong magnetic order, or give one to a crystal that really has none."], "caution": "Some of these results are doubtful; see the notes after them.", "values": {"formation_energy_eV_per_atom": -2.054, "energy_above_hull_meV_per_atom": 30, "cohesive_energy_eV_per_atom": 3.61, "band_gap_eV": 1.28, "gap_is_direct": false, "least_direct_gap_eV": 1.31, "density_g_per_cm3": 3.64, "volume_Å3_per_atom": 15.31, "magnetic_order": "antiferromagnetic", "kind_of_order_is_decided_in_this_method": false, "net_moment_μB_per_formula_unit": 0.0, "dimensions_of_bonding": 3, "is_polar": true, "nearest_neighbours_Å": {"Cu–F": 1.88, "Pd–F": 1.93, "K–F": 2.74}, "neighbours": {"K": "10 F at 2.74 to 3.52 Å [3 more F at 3.72 to 3.74 Å]", "Cu1": "6 F (2 at 1.88, 2 at 1.90 and 2 at 2.31 Å) [CuF₆ octahedron, uneven bonds, angles 81 to 103°]", "Cu2": "6 F (4 at 1.89 to 1.90 and 2 at 2.19 to 2.21 Å) [CuF₆ octahedron, uneven bonds, angles 81 to 99°]", "Pd": "6 F at 1.93 Å [PdF₆ octahedron, angles 85 to 93°]", "F1": "1 Pd at 1.93 Å, 1 Cu at 2.31 Å (Pd–F–Cu 129°) and 2 K at 2.98 and 3.35 Å", "F2": "1 Pd at 1.93 Å, 1 Cu at 2.21 Å (Pd–F–Cu 134°) and 2 K at 3.05 and 3.06 Å", "F3": "1 Pd at 1.93 Å, 1 Cu at 2.19 Å (Pd–F–Cu 140°) and 1 K at 3.49 Å", "F4": "2 Cu at 1.90 Å (137° apart) and 2 K at 2.74 and 3.19 Å", "F5 and F6": "2 Cu at 1.88 to 1.90 Å (130 to 135° apart) and 1 K at 2.86 to 3.19 Å"}, "shortest_distances_of_other_pairs_Å": {"Cu–Cu": 3.42, "K–Cu": 3.74, "K–Pd": 3.76, "Cu–Pd": 3.81}, "lowest_mixture_of_other_formulas": [{"formula": "CuF2", "space_group": "P2_1/c", "share_of_atoms": 0.5, "formation_energy_eV_per_atom": -1.833, "structure_is_from": "the Materials Project"}, {"formula": "K2PdF6", "space_group": "P-3m1", "share_of_atoms": 0.5, "formation_energy_eV_per_atom": -2.335, "structure_is_from": "the Materials Project"}], "energy_above_that_mixture_meV_per_atom": 30}, "structure": {"cell": {"a": 12.019, "b": 7.006, "c": 7.675, "beta": 121.49}, "sites": [["K", "4c", 0.096, 0, 0.3123], ["Cu", "2a", 0, 0.5526, 0], ["Cu", "4c", 0.2474, 0.3107, 0.0003], ["Pd", "2b", 0, 0.5725, 0.5], ["F", "4c", 0.0871, 0.5779, 0.3484], ["F", "4c", 0.1147, 0.7753, 0.6685], ["F", "4c", 0.1186, 0.3756, 0.6751], ["F", "4c", 0.1211, 0.753, 0.0587], ["F", "4c", 0.1248, 0.3566, 0.0795], ["F", "4c", 0.179, 0.0598, 0.9389]], "relaxed_in": "r²SCAN", "before_relaxation": {"source": "a calculated one from the Alexandria database", "space_group": "R-3m", "cell": {"a": 7.04, "c": 19.788}, "sites": [["K", "6c", 0, 0, 0.3922], ["Cu", "9d", 0.5, 0, 0.5], ["Pd", "3a", 0, 0, 0], ["F", "18h", 0.1354, 0.8646, 0.1901], ["F", "18h", 0.1346, 0.8654, 0.945]]}}, "notes_on_the_results": {"notes": ["The crystal's relaxation began in space group R-3m with 18 atoms in the primitive cell, and didn't keep that symmetry.", "Through its 6 F, each Cu shares corners with 4 Cu (Cu–F–Cu 130 to 137°) and 2 Pd. Through its 6 F, Pd shares corners with 6 Cu. That count leaves out K.", "The magnetic order is undecided, since the lowest states are too close to rank with confidence.", "Without a U, the gap in r²SCAN of a compound with moments on an open d shell can be several times too narrow."]}, "run_times": {"relaxation_and_ground_state": ["The learned potential PET-MAD, first guess at the structure, which DFT may not use (18 atoms): 8 s on 4 vCPUs (Intel Xeon).", "r²SCAN single point, 5 runs (18 atoms): from 9 s (50 k-points, light settings) to 44 s (50 k-points, spin-polarised) on 4 vCPUs (Intel Xeon), summing to 1.8 min.", "r²SCAN single point, 9 runs (spin-polarised): from 12 s (18 atoms, 162 k-points) to 87 s (36 atoms, 32 k-points, light settings) on 16 vCPUs (Intel Xeon), summing to 4.9 min.", "r²SCAN relaxation, 3 runs (spin-polarised): from 16 s (18 atoms, 50 k-points, 7 steps) to 47 s (36 atoms, 18 k-points, 10 steps) on 16 vCPUs (Intel Xeon), summing to 85 s.", "r²SCAN single point with band energies, 3 runs (36 atoms, 72 k-points, spin-polarised): from 69 s (bands at 10 k-points) to 3.4 min (bands at 57 k-points) on 16 vCPUs (Intel Xeon), summing to 5.9 min.", "Together these used 3.4 vCPU-hours."]}}